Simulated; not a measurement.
{"formula": "K2RuCl2F4", "space_group": "C2/m", "property": "Mössbauer parameters", "of": {"nucleus": "99Ru"}, "method": {"name": "r²SCAN", "program": "dft", "known_error": "In our tests its isomer shifts missed 11 measured ones by 0.06 mm/s on average, of a range of 1.9."}, "notes": ["The parameters are for atoms at rest. Velocities are for the γ ray of 89.4 keV. The coupling is eQVzz, for the excited level's tabulated quadrupole moment Q of +231 mb (Stone, IAEA, INDC(NDS)-0833, 2021).", "The hyperfine field rests on the calculated magnetic order, leaves out its orbital and dipolar parts, which can be as large, and isn't given as a value. In our tests on two oxides, with parallel spins, it was 0.9 and 2.9 times the measured one.", "The isomer shift is against Ru metal, from the density at the nucleus by a straight line that is fitted to the measured shifts of 11 sites. Four of those are complex ions, which we calculated in salts of our own choice. We haven't compared this nucleus's calculated couplings with measured ones.", "The gradients are those of the magnetic state, whose order, uneven filling of the orbitals or slight distortion can give a site a gradient or an asymmetry that the structure's symmetry forbids.", "The gradient at Ru depends on how its open d shell is filled, which spin–orbit coupling, left out here, can change. In our tests on four salts of Fe with nearly degenerate d orbitals, the splittings were mostly 1.6 to 3 times too large.", "The remaining notes are on the crystal's structure and ground state.", "The crystal's structure is within 0.1 Å of space group I4/m.", "r²SCAN can choose the wrong magnetic order, or give one to a crystal that really has none."], "caution": "The crystal's structure or ground state is in some doubt; see the notes after the results.", "structure": {"cell": {"a": 9.46, "b": 8.723, "c": 6.687, "beta": 134.7}, "sites": [["K", "4g", 0, 0.2495, 0], ["Ru", "2c", 0, 0, 0.5], ["Cl", "4h", 0, 0.2691, 0.5], ["F", "4i", 0.0556, 0, 0.2734], ["F", "4i", 0.2818, 0, 0.8251]], "relaxed_in": "r²SCAN", "starting_structure": "a calculated one from the Alexandria database"}, "values": {"sites": {"Ru": {"isomer_shift_mm_per_s": -0.3, "quadrupole_coupling_mm_per_s": 1.64, "Vzz_1e21_V_per_m2": 21.2, "asymmetry": 0.34, "Vzz_axis": "at 43° to its shortest bond (to F)", "contact_hyperfine_field_T": null}}}, "ground_state": {"method": "r²SCAN", "program": "dft", "energy_above_hull_meV_per_atom": 0, "magnetic_order": "antiferromagnetic", "kind_of_order_is_decided_in_this_method": false}, "notes_on_the_results": {"notes": ["At Ru the calculation gives a contact hyperfine field of size 40.8 T.", "By Löwdin's projections, Ru's d orbitals hold 6.05 electrons, and dxy + dx²−y² − (dxz + dyz)/2 − dz² is +0.77, with z along the axis of Vzz. These counts move charge from anions to cations, so they compare only between sites with like neighbours, and to about 0.03 electron. A positive imbalance makes Vzz more positive, but uneven p orbitals, which aren't counted, often outweigh it.", "The remaining notes are on the crystal's structure and ground state.", "The crystal's relaxation began in space group I4/mmm with 9 atoms in the primitive cell, and didn't keep that symmetry.", "The magnetic order is undecided, since the lowest states are too close to rank with confidence.", "The gap depends on the order: in r²SCAN and on the same k-points, another state, with a net moment of 2.0 μB per formula unit, has a gap that is 0.06 eV narrower.", "Without a U, the gap in r²SCAN of a compound with moments on an open d shell can be several times too narrow.", "The ground state leaves out spin–orbit coupling, which is strong on Ru, and can change or remove the moments, and with them the order and any gap."]}, "run_times": {"this_property": ["r²SCAN single point with electric field gradients (36 atoms, 60 k-points, spin-polarised): 2.6 min on 16 vCPUs (Intel Xeon).", "r²SCAN single point (36 atoms, 60 k-points, spin-polarised): 3.3 min on 16 vCPUs (Intel Xeon).", "Together these used 95 vCPU-minutes."]}}